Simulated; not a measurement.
{"formula": "PbRuF6", "space_group": "P-1", "property": "magnetic ground state among collinear orders", "method": {"name": "r²SCAN", "program": "dft", "known_error": "On insulators without a U in our tests, it told rightly whether a magnet has a net moment or is an antiferromagnet in 124 of 135, missed measured ordered moments by 0.4 μB on average, and gave an order to 9 of 22 that really have none. Its competing phases and elements may have used any of our builds. Put on one zero, their energies agreed within 0.13 meV per atom in nine of ten, but about one magnetic run in fifty ended in another state."}, "notes": ["The moments are spins alone, and a site's is that within a sphere whose radius is about 0.4 of its atom's shortest bond. That holds only a third to three quarters of a 4d or 5d ion's spin.", "A label such as F1 counts that element's sites, in the structure's order.", "The values with spin–orbit coupling rest on a further run, with no atom moved and the spins started along c. All the others leave it out.", "The magnetic orders were compared without spin–orbit coupling, which is strong on Ru, and can change which is lowest."], "caution": "Some of these results are doubtful; see the notes after them.", "values": {"magnetic_order": "ferromagnetic", "kind_of_order_is_decided_in_this_method": false, "net_moment_μB_per_formula_unit": 2.0, "magnetisation_T": 0.19, "site_moments_μB": {"Ru": 1.17, "F1": 0.08, "F2": 0.05}, "with_spin_orbit": {"sizes_of_spin_moments_μB": {"Ru": 1.17}, "net_spin_moment_μB_per_formula_unit": 1.99}, "without_it_on_the_same_k_points": {"sizes_of_spin_moments_μB": {"Ru": 1.18}, "net_spin_moment_μB_per_formula_unit": 2.0}, "list_of_orders_from_another_structure_or_filling": [{"order": "spins opposed in 2/3 of the Ru–Ru pairs at 5.34 Å and 1/3 at 5.97 Å", "energy_meV_per_magnetic_atom": -116}, {"order": "spins opposed in 2/3 of the Ru–Ru pairs at 5.34 Å and half at 5.97 Å", "energy_meV_per_magnetic_atom": -116}, {"order": "spins opposed in 2/3 of the Ru–Ru pairs at 5.34 Å and 2/3 at 5.97 Å", "energy_meV_per_magnetic_atom": -115}, {"order": "parallel spins", "energy_meV_per_magnetic_atom": 0}]}, "structure": {"cell": {"a": 4.724, "b": 5.551, "c": 5.619, "alpha": 96.33, "beta": 107.49, "gamma": 113.81}, "sites": [["Pb", "1a", 0, 0, 0], ["Ru", "1g", 0, 0.5, 0.5], ["F", "2i", 0.115, 0.2646, 0.6845], ["F", "2i", 0.2296, 0.4725, 0.2756], ["F", "2i", 0.3765, 0.8268, 0.7585]], "relaxed_in": "r²SCAN", "starting_structure": "a calculated one, made by putting other elements into a structure from the Materials Project or the Crystallography Open Database and relaxing it with the learned potential PET-OMat"}, "ground_state": {"method": "r²SCAN", "program": "dft", "energy_above_hull_meV_per_atom": 14}, "notes_on_the_results": {"notes": ["By their coarse meshes of k-points, the list's energies can be several meV off.", "The crystal's relaxation began in space group R-3 with 8 atoms in the primitive cell, and didn't keep that symmetry.", "The crystal lies 14 meV per atom above another structure of this formula, one from Alexandria in space group C2.", "The magnetic order is undecided, since the lowest states are too close to rank with confidence. One of them has opposed spins and no net moment, and the values are for another.", "No state is clearly lower than this one, of those found from eight collinear starts. The list's distances and energies, per Ru, are from rougher runs with fewer k-points, on the structure to which parallel spins first relaxed. With the two compared states relaxed and with the full k-points, the best other state lies 0.2 meV per Ru lower. That is so slight that parallel spins are shown by convention. That state (spins opposed in 2/3 of the pairs at 5.34 Å and 1/3 at 5.97 Å) ends in a cell of another shape, which differs from this one by a strain of up to 25%, so the difference isn't a coupling of the spins alone. The list leaves out further states, from +23 up. In the list, the state at 0 is a metal.", "The starting structure's symmetry leaves electrons in a partly filled degenerate level, so strains that split it were tried too, and led to this state.", "Parallel spins gain 154 meV per Ru on leaving the crystal's symmetry, under which the electrons share a degenerate level's orbitals equally. That comes from filling some of those orbitals rather than others, together with the distortion, and mostly from the filling if the atoms hardly move.", "The list is from before parallel spins gained 154 meV per Ru, so its differences hold much of that gain, and aren't couplings of the spins.", "Without a U, the gap in r²SCAN of a compound with moments on an open d shell can be several times too narrow."]}}